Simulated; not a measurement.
{"material": "A free film of monoclinic (P2₁/c) ZrO2 with (001) faces, 6 layers of cations thick, in a 2×1 cell, at its crystal's own lattice, bare, doped with 1 × (2 Sm for Zr and 1 O vacancy) in the cell", "series": ["A free film of ZrO2, 6 layers of cations thick, with 4 in each, at its crystal's own lattice, doped with 1 × (2 Sm for Zr and 1 O vacancy) in the cell. What changes is the phase and its face.", "A free film of monoclinic (P2₁/c) ZrO2 with (001) faces, 6 layers of cations thick, in a 2×1 cell, at its crystal's own lattice, bare, doped with 1 × (a dopant's neutral group) in the cell. What changes is the dopant.", "A free film of a compound in the phase monoclinic (P2₁/c) with (001) faces, 6 layers of cations thick, in a 2×1 cell, at its crystal's own lattice, bare, doped with 1 × (2 Sm for the host's cation and 1 O vacancy) in the cell. What changes is the compound."], "method": "Plane-wave PAW DFT in VASP 6.6.1, with static nuclei and a 600 eV cutoff, on a neutral periodic film of Zr22Sm2O47 with 14 Å of vacuum and a dipole correction. It was cut from the crystal's r²SCAN+rVV10 structure (indexed on a cell of 5.130, 5.234 and 5.291 Å at 90.0°, 99.1° and 90.0°), with a face of 10.259 × 5.234 Å at 90.0°. The 4f shell of Sm is held in the core. Energies are on a 1×2 k-mesh that is shifted off Γ. Levels are on a 1×2 one with Γ, which can miss a band's edge, and so are HSE06's energies, as differences from r²SCAN+rVV10's. One-shot HSE06 is HSE06's energy and levels on r²SCAN+rVV10's orbitals, without self-consistency. There is no vibrational energy, substrate or electrode. The cell has 24 cation sites, 4 in each layer, so the dopants aren't dilute. At each depth the learned potential PET-MAD, with an electrostatic term of ours, searched their sites and surroundings, from the undoped film's r²SCAN+rVV10 structure. The dopants stay in the named layers of cations, or for an anion beside them, and anything that only balances their charge may lie about a layer further. The middle is only 2 layers under a face's, so it isn't the bulk. It is both central layers, which dopants may share, so the sign of the vacuum's step there can depend on which the search took. r²SCAN+rVV10 relaxed the lowest few, with every atom free and steps from PET-MAD, and the other functionals' values are single points on the lowest that keeps the phase, or failing that the lowest. For the solution energy the undoped film takes up 2 cations of bixbyite Sm2O3 and gives off 2 cations of monoclinic ZrO2. By our own mark, a doped film keeps its phase if the bonds of the half of its cations that lie furthest from the dopants are, as vectors, within 0.16 Å of the undoped film's on average.", "known_errors": ["r²SCAN+rVV10's segregation energies, against 4 estimated from annealed surfaces (Y in ZrO2 and Al2O3, Ca in MgO and Mg in Al2O3): 143% off on average (our mark is 50%), and 3 are too large in size; 4 of 4 have the right sign. This missed our marks. Their trends across dopants, and the solution energies, are unchecked.", "The crystals' ionisation energies in HSE06, one-shot or self-consistent, against 9 from photoemission on oxides and GaN: 7% off on average (our mark is 10%), and 3 are too large in size; the changes between them are 71% off (mark 50%), and 24 of 27 go the right way. This missed our marks.", "A search with twice the effort, from another seed, found a lower form, by over 0.05 eV a cell, in 3 of 35 of the dopants' depths that keep their phase. The largest gain was 1.05 eV a cell, or 70% of their mean solution energy.", "In PBEsol, Quantum ESPRESSO's energies for each area differ from VASP's by 1.1% on average, in 82 of our bare films.", "On average over the 319 of our bare ZrO2 films that had both, one-shot HSE06 differs from self-consistent HSE06 by 0.2% in the energy for each area, +0.05 eV (+0.6%) in the ionisation energy and +0.12 eV (+2.4%) in the gap.", "A dopant's own empty level may be further off. One-shot gaps are wider than self-consistent ones by 10% in TiO2, 32% in CeO2, and within 5% of them in our other compounds that had both.", "A doped film often has several nearly tied forms, and which is lowest can change the vacuum's step by 1 eV, or as much as its whole size."], "doubts": ["Some of these results are doubtful; see the notes after them."], "thickness_at_the_crystal's_density_nm": 1.57, "segregation_energy_eV_per_Sm": {"about": "The film's energy with the dopants there, over that with them in its middle.", "in the top layer": {"r²SCAN+rVV10": -0.516, "r²SCAN": -0.5, "PBEsol": -0.527, "LDA": -0.639, "one-shot HSE06": -0.545, "methods_agree_on_the_sign": "yes"}, "in the second layer": {"r²SCAN+rVV10": -0.487, "r²SCAN": -0.535, "PBEsol": -0.543, "LDA": -0.501, "one-shot HSE06": -0.634, "methods_agree_on_the_sign": "yes"}}, "about_the_edges": "Against the vacuum beside each face. The film's own edges are its last filled and first empty levels, wherever in the film they lie.", "the_undoped_film's_own_edges_eV": {"r²SCAN+rVV10": {"top": {"ionisation_energy": 8.11, "electron_affinity": 3.84}, "bottom": {"ionisation_energy": 8.11, "electron_affinity": 3.84}, "gap": 4.27}, "one-shot HSE06": {"top": {"ionisation_energy": 8.86, "electron_affinity": 3.36}, "bottom": {"ionisation_energy": 8.87, "electron_affinity": 3.37}, "gap": 5.5}}, "about_the_sites": "Coordinations are Hoppe's effective ones, with their weighted bond lengths, and charges are Bader's. A vacancy's place is the undoped film's O site that is left over when the others are paired with the doped film's anions. Those often move so that two or more sites share the vacancy, and another of them, a few Å away, could then as well have been given.", "with_the_dopants": {"in the top layer": {"search": "PET-MAD relaxed 805 starts, of which 0 left the phase, and r²SCAN+rVV10 relaxed 3. Of PET-MAD's starts, 9 came from the forms that like dopants or hosts take. The others ended +0.05 and +0.10 eV from this one.", "r²SCAN+rVV10_change_in_the_bonds_far_from_them_A": 0.05, "that_change_in_each_layer_from_the_top_A": [0.69, 0.3, 0.13, 0.07, 0.04, 0.04], "solution_energy_eV_per_Sm": {"r²SCAN+rVV10": -0.239, "r²SCAN": -0.148, "PBEsol": -0.201, "LDA": -0.409, "one-shot HSE06": -0.109, "methods_agree_on_the_sign": "yes"}, "change_from_the_undoped_film_in_the_top's_vacuum_over_the_bottom's_eV": {"r²SCAN": -1.38, "PBEsol": -1.29, "LDA": -1.28}, "the_film's_own_edges_eV": {"r²SCAN+rVV10": {"top": {"ionisation_energy": 6.52, "electron_affinity": 2.66}, "bottom": {"ionisation_energy": 7.89, "electron_affinity": 4.03}, "gap": 3.86}, "one-shot HSE06": {"top": {"ionisation_energy": 7.28, "electron_affinity": 2.48}, "bottom": {"ionisation_energy": 8.66, "electron_affinity": 3.85}, "gap": 4.81}}, "r²SCAN+rVV10_sites": [{"what": "Sm", "depth_under_the_top_layer_A": -0.03, "coordination": 4.5, "bond_A": 2.249, "bader_charge_e": 2.12}, {"what": "Sm", "depth_under_the_top_layer_A": 0.35, "distances_to_those_before_A": [4.14], "coordination": 5.1, "bond_A": 2.31, "bader_charge_e": 2.09}, {"what": "O vacancy", "depth_under_the_top_layer_A": -1.1, "distances_to_those_before_A": [2.36, 2.56]}]}, "in the second layer": {"search": "PET-MAD relaxed 1021 starts, of which 48 left the phase, and r²SCAN+rVV10 relaxed 2. Of PET-MAD's starts, 30 came from the forms that like dopants or hosts take. The others ended +0.35 eV from this one.", "r²SCAN+rVV10_change_in_the_bonds_far_from_them_A": 0.02, "that_change_in_each_layer_from_the_top_A": [0.74, 0.46, 0.09, 0.03, 0.01, 0.01], "solution_energy_eV_per_Sm": {"r²SCAN+rVV10": -0.211, "r²SCAN": -0.183, "PBEsol": -0.217, "LDA": -0.271, "one-shot HSE06": -0.199, "methods_agree_on_the_sign": "yes"}, "change_from_the_undoped_film_in_the_top's_vacuum_over_the_bottom's_eV": {"PBEsol": -0.47, "LDA": -0.47}, "the_film's_own_edges_eV": {"r²SCAN+rVV10": {"top": {"ionisation_energy": 7.59, "electron_affinity": 3.39}, "bottom": {"ionisation_energy": 8.12, "electron_affinity": 3.91}, "gap": 4.2}, "one-shot HSE06": {"top": {"ionisation_energy": 8.34, "electron_affinity": 2.97}, "bottom": {"ionisation_energy": 8.87, "electron_affinity": 3.5}, "gap": 5.37}}, "r²SCAN+rVV10_sites": [{"what": "Sm", "depth_under_the_top_layer_A": 2.44, "coordination": 6.7, "bond_A": 2.382, "bader_charge_e": 2.2}, {"what": "Sm", "depth_under_the_top_layer_A": 2.44, "distances_to_those_before_A": [4.76], "coordination": 5.7, "bond_A": 2.322, "bader_charge_e": 2.13}, {"what": "O vacancy", "depth_under_the_top_layer_A": 1.47, "distances_to_those_before_A": [3.77, 2.03]}]}, "in the middle": {"search": "PET-MAD relaxed 927 starts, of which 467 left the phase, and r²SCAN+rVV10 relaxed 4. Of PET-MAD's starts, 31 came from the forms that like dopants or hosts take. The others ended -0.17 (out of the phase), +0.00 (out of the phase) and +0.00 (out of the phase) eV from this one.", "r²SCAN+rVV10_change_in_the_bonds_far_from_them_A": 0.16, "that_change_in_each_layer_from_the_top_A": [0.06, 0.11, 0.2, 0.56, 0.53, 0.32], "solution_energy_eV_per_Sm": {"r²SCAN+rVV10": 0.276, "r²SCAN": 0.352, "PBEsol": 0.325, "LDA": 0.23, "one-shot HSE06": 0.435, "methods_agree_on_the_sign": "yes"}, "the_film's_own_edges_eV": {"r²SCAN+rVV10": {"top": {"ionisation_energy": 8.14, "electron_affinity": 4.51}, "bottom": {"ionisation_energy": 7.55, "electron_affinity": 3.93}, "gap": 3.62}, "one-shot HSE06": {"top": {"ionisation_energy": 8.89, "electron_affinity": 4.08}, "bottom": {"ionisation_energy": 8.31, "electron_affinity": 3.5}, "gap": 4.81}}, "r²SCAN+rVV10_sites": [{"what": "Sm", "depth_under_the_top_layer_A": 7.8, "coordination": 7.2, "bond_A": 2.379, "bader_charge_e": 2.16}, {"what": "Sm", "depth_under_the_top_layer_A": 7.99, "distances_to_those_before_A": [4.92], "coordination": 6.6, "bond_A": 2.366, "bader_charge_e": 2.15}, {"what": "O vacancy", "depth_under_the_top_layer_A": 9.24, "distances_to_those_before_A": [4.25, 2.21]}]}}, "r²SCAN+rVV10_structure_with_the_dopants_in_the_top_layer": {"cell_A": [[10.259, 0.0, 0.0], [0.0, 5.234, 0.0], [0.0, 0.0, 29.4]], "fractional_positions": {"O": "0.7202 0.6701 0.7627; 0.9427 0.1688 0.7551; 0.5911 0.1296 0.7444; 0.4226 0.6006 0.7184; 0.9222 0.7307 0.6979; 0.2355 0.2569 0.6833; 0.7482 0.2627 0.6785; 0.2068 0.7698 0.6744; 0.6855 0.7664 0.6715; 0.5024 0.2976 0.6570; 0.0003 0.3078 0.6534; 0.4577 0.8375 0.6247; 0.9728 0.8082 0.6097; 0.2774 0.2522 0.5946; 0.7820 0.2682 0.5900; 0.2387 0.7394 0.5846; 0.7360 0.7572 0.5830; 0.5476 0.1888 0.5650; 0.0495 0.1907 0.5637; 0.5071 0.6883 0.5266; 0.0119 0.6948 0.5210; 0.3212 0.2457 0.5053; 0.8223 0.2489 0.5021; 0.2788 0.7595 0.4954; 0.7791 0.7581 0.4928; 0.5886 0.3110 0.4755; 0.0897 0.3102 0.4745; 0.5591 0.8009 0.4325; 0.0554 0.8019 0.4299; 0.3626 0.2532 0.4160; 0.8617 0.2594 0.4139; 0.3214 0.7430 0.4071; 0.8224 0.7545 0.4021; 0.1261 0.2029 0.3860; 0.6242 0.2245 0.3855; 0.1240 0.7378 0.3359; 0.6212 0.7811 0.3340; 0.8950 0.2613 0.3281; 0.3803 0.1868 0.3271; 0.3823 0.6981 0.3223; 0.8780 0.7672 0.3112; 0.1659 0.2943 0.2932; 0.6574 0.3391 0.2920; 0.1046 0.7933 0.2455; 0.3946 0.8394 0.2407; 0.6729 0.8341 0.2401; 0.9051 0.2929 0.2373", "Zr": "0.7952 0.9755 0.7307; 0.6108 0.4836 0.7194; 0.3376 0.5318 0.6423; 0.8472 0.5563 0.6391; 0.1258 0.0400 0.6291; 0.6356 0.0564 0.6255; 0.3854 0.9630 0.5529; 0.8916 0.9629 0.5491; 0.1683 0.4596 0.5374; 0.6715 0.4616 0.5363; 0.4296 0.5456 0.4622; 0.9314 0.5432 0.4593; 0.2106 0.0408 0.4478; 0.7131 0.0523 0.4465; 0.4716 0.9578 0.3723; 0.9766 0.9614 0.3689; 0.2583 0.4463 0.3579; 0.7459 0.4798 0.3564; 0.2522 0.9365 0.2819; 0.0133 0.5193 0.2769; 0.5384 0.6518 0.2733; 0.7899 0.0727 0.2720", "Sm": "0.0674 0.4557 0.7207; 0.4015 0.0173 0.7079"}}, "notes_on_the_results": {"doubts": ["With the host's own atoms put back, the film with the dopants in the second layer relaxes in PET-MAD to 0.86 eV over the undoped film, so its values probably include a lasting rearrangement of the host.", "The film with the dopants in the middle is only metastable. Another, in which the bonds far from them change by 0.35 Å, lies 0.17 eV a cell lower in r²SCAN+rVV10. No barrier towards the lower film was calculated, so this one may only rest on a shoulder on the way there.", "With the dopants in the middle, the bonds of a face's layer change by 0.32 Å, though the film passes our mark, so the values that count from it include that rearrangement.", "The undoped film may have such a lower form too, whether or not its own record has found one, so this doesn't show that the dopants cause it."]}, "run_times": ["a crystal's r²SCAN+rVV10 relaxation in VASP, with steps from PET-MAD, 10 runs (12 to 24 atoms): 274 to 1,537 s each on 16 vCPUs (AMD EPYC, Intel Xeon).", "a search of the faces with the learned potential PET-MAD, 4 runs (36 to 72 atoms): 185 to 308 s each on 16 vCPUs (AMD EPYC, Intel Xeon).", "a film's r²SCAN+rVV10 relaxation in VASP, with steps from PET-MAD, 19 runs (36 to 72 atoms): 556 to 2,324 s each on 16 vCPUs (AMD EPYC, Intel Xeon).", "a crystal's r²SCAN+rVV10 relaxation in VASP, with steps from PET-MAD, 2 runs (12 atoms): 330 to 446 s each on 8 vCPUs (Intel Xeon).", "a search of the dopants' sites with the learned potential PET-MAD, 12 runs (71 atoms): 243 to 695 s each on 32 vCPUs (AMD EPYC, Intel Xeon).", "a search of the dopants' sites with the learned potential PET-MAD, 15 runs (71 atoms): 14 to 110 s each on 8 vCPUs (AMD EPYC, Intel Xeon).", "a film's single points in VASP, in r²SCAN+rVV10, r²SCAN, PBEsol and the LDA, with Bader's charges by critic2, 4 runs (71 to 72 atoms): 1,735 to 2,279 s each on 16 vCPUs (AMD EPYC, Intel Xeon).", "a film's one-shot HSE06 single point in VASP, after one in r²SCAN+rVV10, 4 runs (71 to 72 atoms): 928 to 1,255 s each on 16 vCPUs (AMD EPYC, Intel Xeon).", "a crystal's single points in VASP, in r²SCAN+rVV10, r²SCAN, PBEsol and the LDA, with Bader's charges by critic2 (24 atoms): 558 s on 8 vCPUs (AMD EPYC).", "a crystal's one-shot HSE06 single point in VASP, after one in r²SCAN+rVV10, 2 runs (24 to 40 atoms): 138 to 706 s each on 16 vCPUs (AMD EPYC, Intel Xeon).", "a crystal's r²SCAN+rVV10 relaxation in VASP, with steps from PET-MAD (40 atoms): 1,708 s on 32 vCPUs (AMD EPYC).", "a crystal's single points in VASP, in r²SCAN+rVV10, r²SCAN, PBEsol and the LDA, with Bader's charges by critic2 (40 atoms): 703 s on 32 vCPUs (Intel Xeon).", "a crystal's single points in VASP, in r²SCAN+rVV10, r²SCAN, PBEsol and the LDA, with Bader's charges by critic2 (12 atoms): 179 s on 16 vCPUs (AMD EPYC).", "a crystal's one-shot HSE06 single point in VASP, after one in r²SCAN+rVV10 (12 atoms): 197 s on 8 vCPUs (AMD EPYC)."]}